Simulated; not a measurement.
{"formula": "C24H24MnN6O4", "space_group": "P-1", "property": "electric field gradients and quadrupole couplings", "method": {"name": "r²SCAN+rVV10", "program": "dft", "known_error": "In our tests on 74 crystals, none a known magnet or with a U, 83 quadrupole couplings lay typically 10% from the measured ones, but small ones can be far off, and in four salts with nearly degenerate d orbitals Fe's Mössbauer splittings were mostly 1.6 to 3 times too large."}, "notes": ["The gradients are for atoms at rest. Vzz is the tensor's principal value of largest size. A coupling is the size of eQVzz/h, for the isotope's tabulated quadrupole moment Q (Stone, IAEA, INDC(NDS)-0833, 2021). A site's number counts its element's sites in the structure's order.", "The gradients are those of the magnetic state, whose order, uneven filling of the orbitals or slight distortion can give a site a gradient or an asymmetry that the structure's symmetry forbids. Where it makes a site's atoms differ, the largest is given. An NQR line leaves out the hyperfine field of that order, which would split it.", "Our tests had no ²H, and no ¹⁴N in a molecule. Where water or a CH₃, NH₃ or NH₄ group turns, a measured coupling is an average, and can be far smaller.", "The remaining notes are on the crystal's structure and ground state.", "Without a U, the gap in r²SCAN+rVV10 of a compound with moments on an open d shell can be several times too narrow.", "r²SCAN+rVV10 can choose the wrong magnetic order, or give one to a crystal that really has none."], "caution": "Some of these results are doubtful; see the notes after them.", "structure": {"cell": {"a": 5.023, "b": 9.299, "c": 11.549, "alpha": 93.69, "beta": 93.23, "gamma": 104.06}, "sites": [["N", "2i", 0.1133, 0.0847, 0.8282], ["N", "2i", 0.1126, 0.197, 0.6688], ["N", "2i", 0.3138, 0.1232, 0.6601], ["H", "2i", -0.0664, 0.2035, 0.5036], ["H", "2i", 0.0197, 0.4335, 0.3357], ["H", "2i", 0.1142, 0.6637, 0.3909], ["H", "2i", 0.1715, 0.7814, 0.2047], ["H", "2i", 0.1441, 0.5927, 0.0986], ["H", "2i", 0.2137, 0.3432, 0.1341], ["H", "2i", 0.1954, 0.4985, 0.7612], ["H", "2i", 0.2812, 0.6864, 0.7333], ["H", "2i", 0.2986, 0.1986, 0.2912], ["H", "2i", 0.1864, 0.1242, 0.4221], ["H", "2i", 0.443, 0.989, 0.7835], ["H", "2i", 0.4709, 0.8506, 0.6077], ["Mn", "1a", 0, 0, 0], ["C", "2i", -0.0048, 0.1729, 0.7689], ["C", "2i", 0.0383, 0.2824, 0.5754], ["C", "2i", 0.1953, 0.5746, 0.6929], ["C", "2i", 0.2822, 0.3938, 0.5367], ["C", "2i", 0.3033, 0.5526, 0.0574], ["C", "2i", 0.3061, 0.057, 0.7583], ["C", "2i", 0.3394, 0.4128, 0.0761], ["C", "2i", 0.3548, 0.5377, 0.5934], ["C", "2i", 0.3538, 0.1993, 0.3843], ["C", "2i", 0.4203, 0.7906, 0.9582], ["C", "2i", 0.4261, 0.3542, 0.4439], ["C", "2i", 0.4633, 0.6411, 0.9814], ["O", "2i", 0.1943, 0.8166, 0.9824], ["O", "2i", 0.3884, 0.1204, 0.0868]], "relaxed_in": "r²SCAN+rVV10", "starting_structure": "a measured one from the Crystallography Open Database"}, "values": {"sites": {"N1": {"Vzz_1e21_V_per_m2": -6.25, "asymmetry": 0.22, "isotope": "14N", "quadrupole_coupling_size_MHz": 3.09, "highest_NQR_line_MHz": 2.49}, "N2": {"Vzz_1e21_V_per_m2": -5.7, "asymmetry": 0.64, "isotope": "14N", "quadrupole_coupling_size_MHz": 2.82, "highest_NQR_line_MHz": 2.56}, "N3": {"Vzz_1e21_V_per_m2": -9.06, "asymmetry": 0.77, "isotope": "14N", "quadrupole_coupling_size_MHz": 4.48, "highest_NQR_line_MHz": 4.23}, "H1": {"Vzz_1e21_V_per_m2": 2.73, "asymmetry": 0.05, "isotope": "2H", "quadrupole_coupling_size_MHz": 0.188, "highest_NQR_line_MHz": 0.144}, "H2": {"Vzz_1e21_V_per_m2": 2.73, "asymmetry": 0.02, "isotope": "2H", "quadrupole_coupling_size_MHz": 0.189, "highest_NQR_line_MHz": 0.143}, "H3": {"Vzz_1e21_V_per_m2": 2.7, "asymmetry": 0.08, "isotope": "2H", "quadrupole_coupling_size_MHz": 0.187, "highest_NQR_line_MHz": 0.144}, "H4": {"Vzz_1e21_V_per_m2": 2.91, "asymmetry": 0.07, "isotope": "2H", "quadrupole_coupling_size_MHz": 0.201, "highest_NQR_line_MHz": 0.154}, "H5": {"Vzz_1e21_V_per_m2": 2.95, "asymmetry": 0.04, "isotope": "2H", "quadrupole_coupling_size_MHz": 0.204, "highest_NQR_line_MHz": 0.155}, "H6": {"Vzz_1e21_V_per_m2": 2.91, "asymmetry": 0.05, "isotope": "2H", "quadrupole_coupling_size_MHz": 0.201, "highest_NQR_line_MHz": 0.154}, "H7": {"Vzz_1e21_V_per_m2": 2.79, "asymmetry": 0.03, "isotope": "2H", "quadrupole_coupling_size_MHz": 0.193, "highest_NQR_line_MHz": 0.146}, "H8": {"Vzz_1e21_V_per_m2": 2.84, "asymmetry": 0.04, "isotope": "2H", "quadrupole_coupling_size_MHz": 0.196, "highest_NQR_line_MHz": 0.149}, "H9": {"Vzz_1e21_V_per_m2": 2.7, "asymmetry": 0.03, "isotope": "2H", "quadrupole_coupling_size_MHz": 0.186, "highest_NQR_line_MHz": 0.141}, "H10": {"Vzz_1e21_V_per_m2": 2.89, "asymmetry": 0.06, "isotope": "2H", "quadrupole_coupling_size_MHz": 0.199, "highest_NQR_line_MHz": 0.153}, "H11": {"Vzz_1e21_V_per_m2": 2.68, "asymmetry": 0.07, "isotope": "2H", "quadrupole_coupling_size_MHz": 0.185, "highest_NQR_line_MHz": 0.142}, "H12": {"Vzz_1e21_V_per_m2": 2.8, "asymmetry": 0.03, "isotope": "2H", "quadrupole_coupling_size_MHz": 0.194, "highest_NQR_line_MHz": 0.147}, "Mn": {"Vzz_1e21_V_per_m2": 1.95, "asymmetry": 0.3, "Vzz_axis": "at 36° to its shortest bond (to O)", "isotope": "55Mn", "quadrupole_coupling_size_MHz": 15.6, "highest_NQR_line_MHz": 4.59}, "C1": {"Vzz_1e21_V_per_m2": -2.23, "asymmetry": 0.29}, "C2": {"Vzz_1e21_V_per_m2": 3.73, "asymmetry": 0.28}, "C3": {"Vzz_1e21_V_per_m2": 0.77, "asymmetry": 0.6}, "C4": {"Vzz_1e21_V_per_m2": 1.76, "asymmetry": 0.95}, "C5": {"Vzz_1e21_V_per_m2": 3.08, "asymmetry": 0.14}, "C6": {"Vzz_1e21_V_per_m2": -2.56, "asymmetry": 0.52}, "C7": {"Vzz_1e21_V_per_m2": 3.29, "asymmetry": 0.07}, "C8": {"Vzz_1e21_V_per_m2": 2.46, "asymmetry": 0.35}, "C9": {"Vzz_1e21_V_per_m2": 0.82, "asymmetry": 0.59}, "C10": {"Vzz_1e21_V_per_m2": 3.61, "asymmetry": 0.35}, "C11": {"Vzz_1e21_V_per_m2": 2.52, "asymmetry": 0.32}, "C12": {"Vzz_1e21_V_per_m2": 2.7, "asymmetry": 0.34}, "O1": {"Vzz_1e21_V_per_m2": -13.3, "asymmetry": 0.56, "isotope": "17O", "quadrupole_coupling_size_MHz": 8.21, "highest_NQR_line_MHz": 2.34}, "O2": {"Vzz_1e21_V_per_m2": -14.0, "asymmetry": 0.5, "isotope": "17O", "quadrupole_coupling_size_MHz": 8.69, "highest_NQR_line_MHz": 2.5}}}, "ground_state": {"method": "r²SCAN+rVV10", "program": "dft", "energy_above_hull_meV_per_atom": 184, "magnetic_order": "antiferromagnetic"}, "notes_on_the_results": {"notes": ["By Löwdin's projections, Mn's d orbitals hold 5.21 electrons, and dxy + dx²−y² − (dxz + dyz)/2 − dz² is +0.01, with z along the axis of Vzz. These counts move charge from anions to cations, so they compare only between sites with like neighbours, and to about 0.03 electron. A positive imbalance makes Vzz more positive, but uneven p orbitals, which aren't counted, often outweigh it.", "Where the asymmetry is near 1, Vzz's sign and axis say little.", "The remaining notes are on the crystal's structure and ground state.", "Its volume ends 6% smaller than in the measured structure from which it began."]}, "run_times": {"this_property": ["r²SCAN+rVV10 single point with electric field gradients (118 atoms, 48 k-points, spin-polarised): 2.3 min on 16 vCPUs (AMD EPYC).", "r²SCAN+rVV10 single point (118 atoms, 48 k-points, spin-polarised): 3.8 min on 16 vCPUs (AMD EPYC).", "Together these used 98 vCPU-minutes."]}}